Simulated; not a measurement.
{"formula": "NbCo2", "space_group": "Fd-3m", "property": "pair of antisites", "of": {"defect": "Co and Nb on each other's sites", "charge": 0}, "method": {"name": "r²SCAN supercell, relaxed in a fixed cell", "program": "dft", "known_error": "It wasn't checked against measurement; in seven tests a larger cell changed it by up to 0.34 eV, and may change it by more where the two atoms aren't neighbours or leave their sites."}, "notes": ["Two nearby atoms of unlike elements, from among Co and Nb, were exchanged in a ferromagnetic supercell of 48 atoms that repeats every 9.6 Å, and all atoms were relaxed in the fixed cell.", "The remaining notes are on the crystal's structure and ground state.", "r²SCAN puts the magnetic metals Cr, Fe and Co too low in energy beside many of their compounds, so one that has been made can seem unstable, most of all where that element is among its competing phases.", "r²SCAN can give a metal moments that are too large, or that the real one lacks, and can choose the wrong order."], "values": {"energy_to_exchange_two_nearby_atoms_eV": 0.97}, "structure": {"origin_choice": 2, "cell": {"a": 6.778}, "sites": [["Nb", "8a", 0.125, 0.125, 0.125], ["Co", "16d", 0.5, 0.5, 0.5]], "relaxed_in": "r²SCAN", "starting_structure": "a measured one from the Crystallography Open Database"}, "ground_state": {"method": "r²SCAN", "program": "dft", "energy_above_hull_meV_per_atom": 15, "magnetic_order": "ferromagnetic"}, "notes_on_the_results": {"notes": ["The pair is Co–Nb (2.81 Å), whose exchange takes 0.97 eV.", "The mean distance to the atoms that were nearest to each site goes from 2.40 to 2.46 Å with Nb on Co's site (6 Co) and from 2.84 to 2.81 Å with Co on Nb's site (5 Nb and 11 Co).", "The exchanged atoms' moments: Co +1.8 μB, against +1.6 on its own site. Each is counted in a sphere whose size follows the atom's shortest bond, so part of a change can come from that. It changes the crystal's net moment by −0.25 μB.", "A learned potential (PET-OMat) gave DFT its first guess, and found no other low minimum by pushing the atoms around this pair, leaving aside any in which it goes back."]}, "run_times": {"this_property": ["The learned potential PET-OMat, relaxations of a supercell with an antisite pair (48 atoms, 1 defect position): 30 s on 16 vCPUs (AMD EPYC).", "r²SCAN relaxation in a fixed cell, 2 runs (48 atoms, 3×3×3 k-mesh, spin-polarised, 5 steps): 2.5 to 3.0 min each on 16 vCPUs (AMD EPYC).", "r²SCAN single point, 4 runs (48 atoms, spin-polarised): from 69 s (3×3×3 k-mesh) to 7.8 min (6×6×6 k-mesh) on 16 vCPUs (AMD EPYC), summing to 12 min.", "r²SCAN single point, 2 runs (6 atoms, spin-polarised): 8 s (6×6×6 k-mesh) and 17 s (12×12×12 k-mesh) on 4 vCPUs (AMD EPYC).", "Together these used 4.7 vCPU-hours.", "Its runs, timed or not, include those on the perfect crystal."]}}